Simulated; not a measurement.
{"material": "amorphous Fe₆₇Si₂₀Hf₁₃", "nominal_atomic_percent": {"Fe": 67.0, "Hf": 13.0, "Si": 20.0}, "how_its_cells_were_made": "The learned potential PET-OMat-S 1.0 cooled 4 melts of about 100 atoms (starting temperature 1900 to 2100 K) at 21 to 23 K/ps, with its pressure corrected to DFT's, to 45% of their starting temperature, and then to 300 K in a few ps. VASP, in r²SCAN at one k-point, with collinear spin from a ferromagnetic start, then relaxed each glass's atoms and volume at 0 K. So fast a quench leaves more disorder than a real glass has, and the composition may really crystallise or unmix.", "cell": "Number 2 of 4. One cell's values scatter about the glass's.", "atoms_in_the_cell": {"Fe": 67, "Hf": 13, "Si": 20}, "structure": {"method": "A learned potential's quench, relaxed in r²SCAN by VASP.", "cubic_cell_side_angstrom": 10.936, "positions_angstrom": {"Fe": [[7.07, 2.11, 4.88], [2.34, 2.18, 3.42], [6.39, 8.54, 4.93], [4.43, 6.18, 4.76], [9.22, 2.39, 6.45], [4.69, 10.03, 6.48], [3.94, 8.92, 4.22], [0.47, 10.29, 0.96], [9.32, 1.4, 8.72], [6.84, 2.26, 8.18], [1.88, 5.69, 10.76], [7.89, 8.68, 2.34], [2.18, 9.18, 6.29], [6.02, 1.37, 2.42], [6.36, 5.88, 10.48], [9.55, 2.96, 10.72], [1.9, 8.18, 10.85], [0.53, 2.45, 8.08], [0.08, 1.82, 1.86], [2.39, 10.57, 10.44], [7.46, 4.39, 1.04], [5.65, 9.67, 2.38], [9.67, 4.07, 8.24], [5.54, 3.39, 10.42], [4.43, 4.86, 1.0], [10.48, 7.65, 10.25], [0.73, 1.49, 10.32], [4.43, 3.0, 8.23], [8.72, 3.95, 4.47], [10.7, 10.25, 9.52], [8.48, 5.72, 2.75], [7.55, 10.87, 3.59], [3.99, 9.15, 9.03], [0.08, 4.08, 6.18], [9.2, 9.6, 4.59], [8.46, 8.05, 6.51], [4.09, 5.43, 7.17], [6.47, 8.75, 7.72], [10.81, 7.99, 7.83], [1.63, 4.84, 3.82], [7.95, 4.71, 6.63], [2.07, 3.76, 1.53], [0.09, 3.05, 3.95], [4.02, 5.08, 9.56], [2.61, 7.04, 8.66], [6.12, 4.78, 8.24], [6.27, 3.96, 3.12], [4.22, 2.61, 1.64], [9.54, 5.39, 10.42], [9.53, 10.64, 2.38], [10.71, 7.99, 5.35], [8.02, 6.62, 8.69], [7.67, 10.87, 9.55], [9.57, 1.09, 4.52], [3.13, 0.48, 5.2], [3.74, 0.16, 2.71], [7.38, 1.95, 10.8], [5.73, 3.95, 5.87], [4.13, 7.04, 10.83], [0.39, 5.82, 8.68], [6.95, 5.8, 4.54], [2.94, 2.84, 10.29], [2.22, 9.21, 2.15], [4.68, 2.23, 4.15], [9.08, 9.3, 0.29], [2.18, 4.25, 8.27], [4.15, 7.8, 6.64]], "Hf": [[4.89, 0.7, 10.84], [10.62, 4.71, 1.74], [10.61, 7.92, 2.3], [0.91, 10.73, 3.74], [2.79, 6.61, 2.22], [6.45, 8.66, 10.52], [2.73, 0.8, 7.98], [8.5, 2.31, 2.34], [10.62, 10.46, 6.82], [7.54, 10.89, 6.46], [1.73, 6.27, 6.18], [2.96, 3.39, 5.84], [5.92, 6.81, 2.26]], "Si": [[1.66, 9.28, 8.58], [7.76, 4.02, 9.62], [8.6, 7.44, 4.23], [5.08, 1.54, 6.45], [10.46, 5.69, 4.3], [9.87, 6.1, 6.81], [5.59, 10.92, 8.42], [3.84, 4.31, 3.32], [6.26, 6.56, 6.59], [4.03, 9.2, 0.69], [1.72, 8.13, 4.18], [0.61, 3.85, 10.13], [0.86, 1.68, 5.78], [2.26, 1.23, 1.22], [8.78, 9.02, 8.69], [5.16, 7.02, 8.73], [9.53, 0.71, 0.18], [8.31, 6.97, 0.68], [5.45, 10.89, 4.46], [7.35, 10.78, 1.12]]}}, "density": {"method": "The volume that VASP's r²SCAN gave after the learned potential's quench.", "known_error": "Against 31 measured amorphous metals it was 3% high on average, and its root-mean-square error in a change was 9%.", "g_per_cm3": 8.41}}